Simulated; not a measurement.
{"material": "amorphous Si₆₇Ti₁₅Al₁₀P₈ oxide", "family": "silicate glasses and oxynitrides", "design": {"base": "Si", "second": "Al", "second_percent": 10, "third": "Ti", "third_percent": 15, "fourth": "P", "fourth_percent": 8, "nitrogen": 0}, "nominal_atomic_percent": {"Al": 3.34, "O": 66.56, "P": 2.68, "Si": 22.41, "Ti": 5.02}, "method": "One cell of this glass, which learned potentials quenched from the melt and DFT then relaxed. One cell's values scatter about the glass's. Springs kept the hot anions from pairing. So fast a quench leaves more disorder than a real glass has, and the composition may really crystallise or unmix. VASP then calculated the cells in r²SCAN+rVV10 at one k-point, without spin. A cell counts as relaxed if no force is over 0.15 eV/Å. A learned potential proposes how the ions follow a strain or a field, and directions in which it slides are pinned. That can leave one cell's modulus a fifth too high. The moduli are Voigt's averages, an upper bound. Neighbours are counted within 1.32 times the cation's usual distance to its three nearest anions, and their means are over the cations. The mean bond length averages each kind of bond's median. The formation energy is from the elements' crystals and molecules, whose runs had their own cutoff and k-meshes, with no correction. The electrons' responses are plain r²SCAN's. The spectrum is of independent electrons on a finer mesh, with the empty bands raised by HSE06's shift. Tauc's line is fitted where α is 30,000 to 100,000 per cm, and no gap is given where it ends well below the cells' lowest transitions. The index is at 633 nm, from ε∞ in a finite field, with that spectrum's dispersion.", "check_against_measurements": {"summary": "Against measurements on dense films and bulk glasses of oxides and oxynitrides, this method's mean error, and its root-mean-square error in a change, were: density 1% low and 5% (45 cases); Young's modulus 18% low and 21% (29 cases); index 1% high and 3% (34 cases); dielectric constant κ 3% low and 37% (76 cases); Tauc gap 13% low and 23% (31 cases, and 1 with no value). Over amorphous materials of all sorts, they were 1% high and 2% for 50 bond lengths, and 1% high and 13% for 53 coordination numbers. No formation energy or thermal conductivity was compared.", "properties": {"density": {"bar": "met", "least_change_taken_as_resolved": "12%"}, "Young's modulus": {"bar": "missed, with an error in a change of 21% (23% among films), against a bar of 11% and 64% for predicting no change", "least_change_taken_as_resolved": "26%"}, "refractive index": {"bar": "missed, with an error in a change of 4.1% among films, against a bar of 3.5% and 19% for predicting no change", "least_change_taken_as_resolved": "7%"}, "dielectric constant κ": {"bar": "missed, with an error in a change of 37% (45% among films), against a bar of 15% and 90% for predicting no change", "least_change_taken_as_resolved": "57%"}, "Tauc gap": {"bar": "missed, with an error in a change of 23%, against a bar of 9% and 39% for predicting no change", "least_change_taken_as_resolved": "26%"}, "mean bond length": {"bar": "missed, with an error in a change of 2.7% among films, against a bar of 2% and 22% for predicting no change", "least_change_taken_as_resolved": "4%"}, "mean coordination number": {"bar": "missed, with an error in a change of 13% (15% among films), against a bar of 10% and 69% for predicting no change", "least_change_taken_as_resolved": "17%"}}}, "atoms_in_the_cell": {"Al": 3, "O": 66, "P": 3, "Si": 22, "Ti": 5}, "density_g_per_cm3": 2.387, "youngs_modulus_gpa": 55.864, "mean_coordination": 4.03, "mean_bond_length_angstrom": 1.657, "formation_energy_ev_per_atom": -2.952, "static_dielectric_constant": 5.134, "refractive_index": 1.556, "tauc_gap_ev": 4.969, "bulk_modulus_gpa": 33.418, "shear_modulus_gpa": 22.869, "electronic_dielectric_constant": 2.376, "hse06_gap_between_levels_at_gamma_ev": 4.446, "failures": [], "structure_from_the_learned_potential": {"cubic_cell_side_angstrom": 11.35, "positions_angstrom": {"Al": [[6.357, 2.048, 4.953], [6.979, 6.334, 0.166], [1.005, 2.272, 10.054]], "O": [[10.415, 9.351, 4.552], [10.71, 2.09, 10.679], [1.098, 4.026, 10.377], [10.481, 5.85, 6.961], [4.69, 8.503, 1.075], [10.085, 1.493, 1.794], [6.911, 6.746, 1.836], [8.662, 8.164, 3.105], [1.949, 4.187, 3.29], [8.215, 7.588, 10.969], [4.619, 5.079, 7.11], [7.76, 4.92, 10.877], [6.172, 8.223, 3.943], [0.615, 11.349, 3.02], [2.915, 9.933, 11.251], [6.181, 0.553, 8.884], [8.141, 2.378, 0.178], [5.398, 3.454, 5.086], [10.114, 4.056, 0.793], [2.399, 3.728, 7.491], [1.297, 5.65, 5.464], [10.327, 8.954, 10.728], [1.824, 1.799, 5.917], [1.435, 10.159, 5.071], [6.302, 5.919, 5.256], [0.95, 1.892, 8.334], [6.928, 9.474, 1.757], [1.107, 10.255, 9.53], [0.087, 3.47, 6.678], [5.237, 6.036, 11.174], [0.485, 8.026, 6.32], [10.916, 10.434, 6.952], [11.167, 8.024, 2.351], [5.755, 10.298, 10.838], [2.044, 9.326, 2.748], [6.886, 1.912, 6.791], [9.431, 1.197, 7.116], [2.013, 6.826, 3.298], [0.05, 11.003, 0.462], [1.303, 1.942, 1.452], [8.89, 3.723, 6.661], [3.775, 10.82, 9.022], [8.111, 2.038, 4.752], [3.864, 4.544, 9.55], [5.537, 0.773, 4.176], [5.87, 9.339, 8.393], [7.56, 8.052, 6.185], [10.058, 11.156, 9.358], [10.429, 6.734, 4.501], [4.912, 7.839, 6.334], [4.849, 11.115, 1.81], [6.576, 6.993, 8.539], [7.158, 2.979, 9.138], [2.258, 1.12, 10.472], [9.261, 7.871, 8.737], [4.704, 2.567, 8.045], [10.06, 4.225, 8.95], [3.707, 7.783, 9.473], [8.354, 10.199, 7.666], [3.934, 2.131, 2.548], [3.794, 5.486, 4.64], [3.376, 4.277, 0.772], [3.063, 11.343, 3.719], [10.517, 6.539, 10.505], [5.646, 3.386, 11.195], [1.916, 7.499, 0.771]], "P": [[1.782, 10.554, 3.632], [9.548, 7.689, 10.244], [1.351, 2.605, 7.039]], "Si": [[0.179, 0.791, 1.615], [11.064, 10.372, 10.348], [9.717, 2.492, 0.549], [3.89, 3.963, 8.064], [6.198, 2.027, 8.283], [4.429, 0.682, 3.053], [7.133, 8.101, 2.622], [2.506, 10.954, 10.046], [5.355, 10.604, 9.308], [4.545, 4.587, 11.034], [5.549, 9.89, 1.04], [0.007, 6.549, 5.817], [7.205, 3.436, 10.714], [0.088, 9.496, 5.788], [6.216, 7.531, 5.389], [8.494, 2.21, 6.292], [9.685, 11.095, 7.781], [1.413, 7.855, 2.247], [10.134, 8.051, 3.61], [2.265, 5.498, 4.179], [10.219, 4.31, 7.365], [5.043, 4.936, 5.495]], "Ti": [[3.375, 8.186, 11.24], [10.812, 4.654, 10.551], [4.982, 7.573, 8.161], [7.679, 8.512, 7.902], [2.597, 3.16, 1.954]]}}, "structure_relaxed_by_dft": {"cubic_cell_side_angstrom": 11.324, "positions_angstrom": {"Al": [[6.367, 2.016, 4.919], [6.965, 6.332, 0.131], [0.986, 2.274, 10.044]], "O": [[10.39, 9.31, 4.581], [10.682, 2.084, 10.694], [1.08, 4.029, 10.364], [10.502, 5.827, 6.989], [4.678, 8.467, 1.08], [10.041, 1.498, 1.83], [6.902, 6.715, 1.805], [8.622, 8.092, 3.153], [1.951, 4.162, 3.289], [8.176, 7.596, 10.904], [4.598, 5.034, 7.055], [7.756, 4.919, 10.826], [6.113, 8.19, 3.906], [0.59, 11.31, 3.045], [2.919, 9.94, 11.261], [6.187, 0.553, 8.875], [8.106, 2.38, 0.185], [5.437, 3.44, 5.03], [10.079, 4.059, 0.815], [2.381, 3.674, 7.454], [1.346, 5.632, 5.475], [10.295, 8.939, 10.705], [1.77, 1.735, 5.914], [1.451, 10.128, 5.068], [6.311, 5.914, 5.255], [0.928, 1.871, 8.333], [6.935, 9.44, 1.746], [1.111, 10.243, 9.532], [0.068, 3.432, 6.666], [5.231, 6.037, 11.099], [0.524, 8.005, 6.339], [10.903, 10.414, 6.96], [11.125, 8.01, 2.361], [5.759, 10.239, 10.801], [2.033, 9.307, 2.745], [6.877, 1.9, 6.757], [9.423, 1.216, 7.11], [2.002, 6.805, 3.28], [0.043, 10.979, 0.492], [1.301, 1.933, 1.487], [8.851, 3.734, 6.632], [3.772, 10.818, 9.017], [8.118, 2.009, 4.721], [3.832, 4.538, 9.502], [5.517, 0.743, 4.173], [5.853, 9.323, 8.343], [7.535, 8.077, 6.14], [10.032, 11.15, 9.355], [10.442, 6.7, 4.521], [4.881, 7.831, 6.309], [4.843, 11.08, 1.791], [6.55, 6.989, 8.488], [7.156, 2.975, 9.099], [2.257, 1.147, 10.471], [9.248, 7.879, 8.694], [4.697, 2.546, 8.024], [10.025, 4.159, 8.945], [3.685, 7.811, 9.445], [8.322, 10.205, 7.659], [3.963, 2.137, 2.513], [3.823, 5.475, 4.581], [3.361, 4.294, 0.76], [3.041, 0.009, 3.679], [10.467, 6.532, 10.456], [5.624, 3.389, 11.142], [1.884, 7.5, 0.751]], "P": [[1.774, 10.529, 3.629], [9.518, 7.69, 10.198], [1.32, 2.563, 7.028]], "Si": [[0.164, 0.793, 1.649], [11.034, 10.361, 10.346], [9.679, 2.493, 0.579], [3.868, 3.936, 8.022], [6.195, 2.016, 8.251], [4.422, 0.677, 3.031], [7.111, 8.061, 2.613], [2.507, 10.951, 10.048], [5.353, 10.576, 9.279], [4.521, 4.594, 10.982], [5.548, 9.848, 1.035], [0.05, 6.523, 5.837], [7.189, 3.437, 10.671], [0.108, 9.47, 5.801], [6.189, 7.526, 5.367], [8.488, 2.21, 6.262], [9.665, 11.084, 7.777], [1.398, 7.843, 2.239], [10.105, 8.011, 3.634], [2.281, 5.485, 4.163], [10.185, 4.289, 7.36], [5.058, 4.912, 5.452]], "Ti": [[3.354, 8.187, 11.214], [10.764, 4.654, 10.537], [4.944, 7.568, 8.134], [7.654, 8.51, 7.863], [2.603, 3.156, 1.943]]}}, "run_times": ["melt and quench on the learned potential PET-MAD-S 1.6 (with VASP's single points, to correct its pressure), 6 runs (99 to 101 atoms): 2,889 to 9,259 s each on 4 vCPUs (AMD EPYC, Intel Xeon).", "r²SCAN+rVV10 relaxation in VASP, 6 runs (99 to 101 atoms): 201 to 1,066 s each on 16 vCPUs (AMD EPYC, Intel Xeon).", "r²SCAN response to a field in VASP, 4 runs (99 to 101 atoms): 1,484 to 2,214 s each on 16 vCPUs (AMD EPYC).", "r²SCAN response to a field in VASP (again, by damped steps, as the Born charges had missed their sum rule), 3 runs (99 atoms): 1,552 to 1,980 s each on 16 vCPUs (AMD EPYC, Intel Xeon).", "r²SCAN+rVV10 force constants in VASP, 4 runs (99 to 101 atoms): 757 to 1,051 s each on 16 vCPUs (AMD EPYC, Intel Xeon).", "r²SCAN+rVV10 elastic constants in VASP, 6 runs (99 to 101 atoms): 971 to 1,372 s each on 16 vCPUs (AMD EPYC, Intel Xeon).", "HSE06 levels in VASP, 4 runs (99 to 101 atoms): 156 to 265 s each on 16 vCPUs (AMD EPYC, Intel Xeon).", "r²SCAN optical spectrum in VASP, 4 runs (99 to 101 atoms): 473 to 826 s each on 16 vCPUs (AMD EPYC, Intel Xeon)."]}